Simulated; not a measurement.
{"reaction": "Ir(hfac)(chd) → Ir(hfac) + chd", "what": "Loss of chd from (1,3-cyclohexadiene)(hexafluoroacetylacetonato)iridium as a neutral molecule, in the gas", "ligands": {"hfac": "hexafluoroacetylacetonato", "chd": "1,3-cyclohexadiene"}, "about": "Each species is calculated as one uncharged molecule in vacuum, in its lowest form found, whatever its form in a real solid, liquid or vapour. Molecules are chosen to fill series, and some have never been made.", "series": ["Loss of chd from Ir(chd)Z as a neutral molecule, in the gas"], "method": {"program": "The DFT code, in Gaussian basis sets, with all electrons and scalar relativity (X2C).", "structures": "Shapes, conformers and spins were searched with the learned potential OrbMol-v2. The lowest few of each spin were then relaxed in PBE0-D3(BJ), which also gave the harmonic vibrations. That used x2c-TZVPPall on C and H, and the energies' basis on other atoms.", "energies": "Single points on those structures, each with a search for lower electronic states, in x2c-TZVPPall (quadruple zeta from K on) with added diffuse functions, and with no counterpoise correction. Open shells are unrestricted, and so is a singlet where that lowers it. Each species has the spin that is lowest in ωB97M-V, which is the main method. ωB97M(2) is a double hybrid. Its second-order term can fail badly for a partly filled d shell, above all in the first row.", "thermal_terms": "An ideal gas at 1 bar, of rigid rotors with PBE0-D3(BJ)'s unscaled harmonic vibrations. The entropy of modes under about 100 cm⁻¹ is damped by Grimme's formula. Only one conformer counts, so entropies and free energies of floppy molecules are rough. All the methods share these terms, and the spin–orbit shift.", "charges_and_bond_orders": "Intrinsic charges and spin populations come from the DFT code's own form of intrinsic atomic orbitals, and bond orders are Wiberg–Mayer indices in similar orbitals.", "spin_orbit_coupling": "Its shift is that of self-consistent two-component PBE0, in a triple-zeta basis with spin–orbit core potentials on heavy atoms. A light degenerate radical has its first-order lowering instead, and a free F, Cl or Br atom has its hydride's shift plus that lowering (an atom's from the DFT code's built-in PBE atom)."}, "check_against_measurements": "This reaction counts as unchecked, as the check had too few cases like it. On 25 measured binding enthalpies of neutral ligands (mostly CO on transition metals, and amines and ethers on group 13), ωB97M-V is off by a mean of 13 kJ/mol (12%), and misses the marks that were set beforehand.", "check_of_the_search": "Of 139 random reactions that were searched again, with 2.5 times the effort and other random starts, 0 of 263 species and 2 of 32 saddles came out over 4 kJ/mol lower. The largest fall in a barrier was 41 kJ/mol (13%). The reaction enthalpies moved by a mean of 0.1 kJ/mol (0.04%). That leaves out 1 whose repeat hadn't ended.", "products_less_reactants": {"enthalpy_at_298_K_kJ_per_mol": {"ωB97M-V": 409.1, "PBE0-D3(BJ)": 418.6, "r²SCAN-D4": 417.0, "ωB97M(2)": 441.5}, "agreement": "The 4 values agree on its sign. They span 32 kJ/mol, or 8% of ωB97M-V's.", "no_value": {"CCSD(T)": "A run failed, or lacked memory."}, "its_parts_kJ_per_mol": {"ωB97M-V electronic energy": 427.3, "spin–orbit shift": -10.8, "PBE0-D3(BJ) zero-point energy": -8.0, "heating to 298 K": 0.6}, "PBE0-D3(BJ)_entropy_at_298_K_J_per_mol_K": 196, "ωB97M-V_Gibbs_energy_at_1_bar_kJ_per_mol": {"298 K": 351, "500 K": 308, "700 K": 267}, "D3(BJ)_dispersion's_part_of_PBE0's_value_kJ_per_mol": 16.7}, "the_broken_bond_in_PBE0-D3(BJ)": {"ligand": "chd", "binds": "by 4 of its 4 possible donor atoms", "distances_Å": {"Ir–C": [2.073, 2.074, 2.107, 2.108]}, "sum_of_those_bonds'_orders": 2.19, "ligand's_intrinsic_charge_e": -0.11, "ligand's_Bader_charge_e": -0.04, "electronic_energy_to_part_the_unrelaxed_fragments_kJ_per_mol": 642, "their_relaxation_afterwards_kJ_per_mol": {"the rest": -52, "the ligand": -153}}, "ceilings_on_the_rate": {"method": "A rough ceiling, as no path was searched: the equilibrium constant, times the rate at which the two products would rejoin if every collision of hard spheres 5 Å across did so, and at most kT/h. A barrier to rejoining, a change of spin or the need to line up makes the real rate lower, perhaps by powers of ten. It's the forward rate alone, in the high-pressure limit, so a small molecule at a reactor's pressure can be far slower, and a surface far faster. The rates aren't checked against measurements, and an error of 10 kJ/mol changes one 8-fold at 300 °C. The methods share their entropies, whose error can be tenfold too, and isn't in the spread.", "200 °C": {"log10_of_the_rate_per_s": {"ωB97M-V": -25.0, "PBE0-D3(BJ)": -26.1, "r²SCAN-D4": -25.9, "ωB97M(2)": -28.6}, "spread_across_methods_in_powers_of_ten": 3.6, "in_ωB97M-V": {"set_by": "the products' parting", "ΔH_kJ_per_mol": 407, "log10_of_the_prefactor_of_exp(−ΔH/RT)_per_s": 19.9}}, "300 °C": {"log10_of_the_rate_per_s": {"ωB97M-V": -17.1, "PBE0-D3(BJ)": -18.0, "r²SCAN-D4": -17.8, "ωB97M(2)": -20.0}, "spread_across_methods_in_powers_of_ten": 3.0, "in_ωB97M-V": {"set_by": "the products' parting", "ΔH_kJ_per_mol": 406, "log10_of_the_prefactor_of_exp(−ΔH/RT)_per_s": 19.9}}, "400 °C": {"log10_of_the_rate_per_s": {"ωB97M-V": -11.5, "PBE0-D3(BJ)": -12.3, "r²SCAN-D4": -12.1, "ωB97M(2)": -14.1}, "spread_across_methods_in_powers_of_ten": 2.5, "in_ωB97M-V": {"set_by": "the products' parting", "ΔH_kJ_per_mol": 404, "log10_of_the_prefactor_of_exp(−ΔH/RT)_per_s": 19.8}}}, "species": [{"species": "Ir(hfac)(chd)", "name": "(1,3-cyclohexadiene)(hexafluoroacetylacetonato)iridium", "formula": "C11H9F6IrO2", "spin": "singlet", "spins_tried": ["singlet", "triplet"], "starts_relaxed": {"by the learned potential": 54, "by DFT, until clearly higher": 6}, "in_PBE0-D3(BJ)": {"bonds_to_the_centre": [{"ligand": "hfac", "count": 1, "binds": "by 2 of its 2 possible donor atoms", "distances_Å": {"Ir–O": [2.036, 2.036]}, "sum_of_those_bonds'_orders": 0.75, "ligand's_intrinsic_charge_e": -0.57}, {"ligand": "chd", "count": 1, "binds": "by 4 of its 4 possible donor atoms", "distances_Å": {"Ir–C": [2.073, 2.074, 2.107, 2.108]}, "sum_of_those_bonds'_orders": 2.19, "ligand's_intrinsic_charge_e": -0.11}], "angles_degrees": {"O–Ir–O": [88], "O–Ir–chd": [136]}, "centre's_charge_e": {"intrinsic": 0.68, "Bader": 0.75}, "dipole_moment_D": 2.72, "highest_filled_level_eV": -6.52, "orbital_gap_eV": 3.91, "zero_point_energy_kJ_per_mol": 508.4, "entropy_at_298_K_J_per_mol_K": 581, "strongest_harmonic_infrared_bands_[cm⁻¹,km/mol]": [[1197, 457], [1224, 153], [1238, 487], [1282, 459], [1656, 205]], "atoms_Å": "Ir 0.000 0.000 0.000; F -2.793 -1.579 3.417; C -2.927 -2.234 2.264; F -4.219 -2.528 2.109; F -2.254 -3.382 2.361; C -2.375 -1.394 1.108; O -1.166 -1.084 1.269; C -3.205 -1.086 0.039; C -2.743 -0.387 -1.067; C -3.690 -0.146 -2.247; F -3.220 -0.740 -3.345; F -3.793 1.159 -2.498; F -4.917 -0.617 -2.019; O -1.594 0.087 -1.263; H -4.225 -1.434 0.050; C 2.680 -1.225 -0.167; C 2.448 -0.585 -1.541; C 1.433 0.528 -1.452; C 1.436 1.447 -0.375; C 1.656 0.848 0.917; C 1.829 -0.557 0.886; H 3.733 -1.163 0.128; H 2.431 -2.287 -0.194; H 3.381 -0.189 -1.958; H 2.087 -1.330 -2.252; H 1.051 0.898 -2.400; H 1.131 2.482 -0.467; H 1.521 1.417 1.828; H 1.769 -1.071 1.842"}}, {"species": "Ir(hfac)", "name": "(hexafluoroacetylacetonato)iridium", "formula": "C5HF6IrO2", "spin": "singlet", "spins_tried": ["singlet", "triplet", "quintet"], "starts_relaxed": {"by the learned potential": 38, "by DFT, until clearly higher": 6}, "in_PBE0-D3(BJ)": {"bonds_to_the_centre": [{"ligand": "hfac", "count": 1, "binds": "by 2 of its 2 possible donor atoms", "distances_Å": {"Ir–O": [1.879, 1.879]}, "sum_of_those_bonds'_orders": 1.52, "ligand's_intrinsic_charge_e": -0.43}], "angles_degrees": {"O–Ir–O": [103]}, "centre's_charge_e": {"intrinsic": 0.43, "Bader": 0.65}, "dipole_moment_D": 1.39, "highest_filled_level_eV": -6.52, "orbital_gap_eV": 3.63, "zero_point_energy_kJ_per_mol": 178.3, "entropy_at_298_K_J_per_mol_K": 474, "strongest_harmonic_infrared_bands_[cm⁻¹,km/mol]": [[1195, 510], [1225, 235], [1236, 353], [1285, 462], [1373, 202]], "atoms_Å": "Ir 0.000 0.000 0.000; F -3.525 3.586 -0.830; C -2.225 3.324 -0.960; F -1.548 4.262 -0.295; F -1.910 3.435 -2.251; C -1.873 1.938 -0.441; O -0.630 1.670 -0.587; C -2.851 1.125 0.117; C -2.654 -0.151 0.627; C -3.819 -0.938 1.209; F -4.006 -2.070 0.529; F -4.955 -0.243 1.171; F -3.579 -1.263 2.480; O -1.556 -0.807 0.678; H -3.854 1.520 0.155"}}, {"species": "chd", "name": "1,3-cyclohexadiene", "formula": "C6H8", "smiles": "C1=CCCC=C1", "spin": "singlet"}], "run_times": ["search over shapes, conformers and spins, with the learned potential OrbMol-v2, 3 runs (14 to 29 atoms): 26 to 345 s each on 4 vCPUs (AMD EPYC).", "PBE0-D3(BJ) relaxations and vibrations, in the DFT code (29 atoms): 2,036 s on 16 vCPUs (AMD EPYC).", "single points in four functionals, with PBE0's charges and bond orders, in the DFT code (29 atoms): 437 s on 16 vCPUs (AMD EPYC).", "PBE0-D3(BJ) relaxations and vibrations, in the DFT code (15 atoms): 1,830 s on 8 vCPUs (AMD EPYC).", "single points in four functionals, with PBE0's charges and bond orders, in the DFT code (15 atoms): 1,090 s on 8 vCPUs (AMD EPYC).", "PBE0-D3(BJ) relaxations and vibrations, in the DFT code (14 atoms): 26 s on 4 vCPUs (AMD EPYC).", "single points in four functionals, with PBE0's charges and bond orders, in the DFT code (14 atoms): 58 s on 4 vCPUs (AMD EPYC).", "PBE0 single points without and with spin–orbit coupling, in the DFT code (29 atoms): 33 s on 16 vCPUs (AMD EPYC).", "CCSD(T), not tried on CPUs once it had given no value on a GPU: 1 s on 4 vCPUs (AMD EPYC).", "PBE0 single points without and with spin–orbit coupling, in the DFT code (15 atoms): 63 s on 8 vCPUs (AMD EPYC).", "CCSD(T) in a triple-zeta basis, and MP2 in a quadruple-zeta one, in the DFT code (15 atoms): 49 s on one H200.", "PBE0 single points without and with spin–orbit coupling, in the DFT code (14 atoms): 6 s on 4 vCPUs (AMD EPYC).", "CCSD(T) in a triple-zeta basis, and MP2 in a quadruple-zeta one, in the DFT code (14 atoms): 39 s on 16 vCPUs (AMD EPYC).", "PBE0-D3(BJ) single points of the two unrelaxed fragments, in the DFT code (15 atoms): 98 s on 16 vCPUs (AMD EPYC)."]}